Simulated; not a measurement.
{"formula": "Lu2Rh2O7", "space_group": "Fd-3m", "property": "band gap", "method": {"name": "HSE06, without phonons or spin–orbit coupling", "program": "dft", "known_error": "In our one test on a magnet of a 4d or 5d metal HSE06's gap was about 2 eV wider than the measured one, and in 44 magnetic insulators of 3d metals it missed by 0.7 eV on average."}, "notes": ["The least direct gap is taken within one spin.", "An atomic sphere holds only a third to three quarters of a 4d or 5d ion's spin.", "The remaining notes are on the crystal's structure and ground state.", "Without a U, r²SCAN can turn an insulating oxide or halide with moments into a metal.", "r²SCAN can give a metal moments that are too large, or that the real one lacks, and can choose the wrong order."], "caution": "Some of these results are doubtful; see the notes after them.", "structure": {"origin_choice": 2, "cell": {"a": 10.015}, "sites": [["Lu", "16c", 0, 0, 0], ["Rh", "16d", 0.5, 0.5, 0.5], ["O", "8a", 0.125, 0.125, 0.125], ["O", "48f", 0.4119, 0.125, 0.125]], "relaxed_in": "r²SCAN", "starting_structure": "a guess, made by putting other elements into another crystal's structure, and relaxing or resizing it with learned potentials"}, "values": {"band_gap_eV": 0.82, "gap_type": "indirect", "valence_top_at": "W", "conduction_bottom_at": "Γ", "least_direct_gap_eV": 1.22, "least_direct_gap_at": "Γ", "sizes_of_the_largest_moments_within_atomic_spheres_μB": {"Rh": 0.61}}, "ground_state": {"method": "r²SCAN", "program": "dft", "energy_above_hull_meV_per_atom": 0, "band_gap_eV": 0.0, "magnetic_order": "ferromagnetic"}, "notes_on_the_results": {"notes": ["Both edges belong to the minority spin.", "HSE06's state is the lower of two that were found with the d or f orbitals filled differently, by 22 meV per atom.", "HSE06 can hold up moments and open a false gap in a compound of a 4d or 5d metal that is really a metal, as many ruthenates and molybdates are.", "The structure was relaxed as a metal's, since r²SCAN leaves it no gap.", "The remaining notes are on the crystal's structure and ground state.", "The Rh ions lie on a symmetry axis and, by a rough count from the net moment, may have their d level partly filled, and no run started from a Jahn–Teller distortion that alternates from ion to ion. So r²SCAN could have missed a gap that needs such a distortion, or an order of the orbitals or charges.", "The ground state leaves out spin–orbit coupling, which is strong on Rh, and can change or remove the moments, and with them the order and any gap."]}, "run_times": {"this_property": ["HSE06 single point with band energies (22 atoms, 4×4×4 k-mesh, bands at 4 k-points, spin-polarised): 8.9 min on 16 vCPUs (Intel Xeon).", "PBEsol+U single point, 3 runs (22 atoms, 2×2×2 k-mesh, spin-polarised): 24 to 89 s each on 4 vCPUs (Intel Xeon), summing to 2.3 min.", "PBEsol+U search for the lowest filling of the orbitals (22 atoms, 2×2×2 k-mesh, spin-polarised, light settings): 8.6 min on 4 vCPUs (Intel Xeon).", "PBEsol+U single point (22 atoms, 2×2×2 k-mesh, spin-polarised): 11 s on 4 vCPUs (Intel Xeon).", "HSE06 single point with band energies, 2 runs (22 atoms, 4×4×4 k-mesh, spin-polarised): 94 s (bands at 4 k-points) and 5.8 min (bands at 7 k-points) on 16 vCPUs.", "Together these used 5.1 vCPU-hours."]}}